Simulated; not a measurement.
{"formula": "Fe2VSe3", "space_group": "P2_1/m", "property": "Bader charges", "method": {"name": "r²SCAN+rVV10, with Bader's analysis of the density", "program": "our DFT code", "known_error": "In our tests on over 100 crystals, our DFT code's and VASP's mean charges of an element differed by 0.01 e in the median, and by about 0.3 e at most, in perchlorates, where our DFT code's match a calculation with all the electrons."}, "notes": ["Sites are numbered by element in the order of the structure's list, and are given only where an element's atoms differ by 0.05 e or more.", "A Bader charge is not an oxidation state: in a salt it's usually smaller, and in an alloy it also counts how the atoms share the space.", "Our own script averages the atoms' charges, and gives any maximum of the density on a bond between two like atoms of a non-metal or metalloid to those atoms.", "The remaining notes are on the crystal's structure and ground state.", "r²SCAN's large moments can open a gap in a chalcogenide or pnictide of Fe, Co or Ni that is really a metal, as FeSe is, though a real gap may also be over twice as wide.", "r²SCAN+rVV10 can choose the wrong magnetic order, or give one to a crystal that really has none.", "r²SCAN puts the magnetic metals Cr, Fe and Co too low in energy beside many of their compounds, so this crystal's energy above the hull may be too high."], "caution": "The crystal's structure or ground state is in some doubt; see the notes after the results.", "structure": {"cell": {"a": 7.163, "b": 3.6, "c": 9.548, "beta": 100.42}, "sites": [["Fe", "2e", 0.0542, 0.25, 0.435], ["Fe", "2e", 0.616, 0.25, 0.0899], ["V", "2e", 0.2272, 0.25, 0.7106], ["Se", "2e", 0.5701, 0.25, 0.8323], ["Se", "2e", 0.7122, 0.25, 0.4768], ["Se", "2e", 0.9476, 0.25, 0.1756]], "relaxed_in": "r²SCAN+rVV10", "starting_structure": "a calculated one from the Alexandria database"}, "values": {"mean_charges_e": {"Fe": 0.61, "V": 1.22, "Se": -0.81}, "charges_of_unlike_sites_e": {"Fe1": 0.51, "Fe2": 0.7, "Se1": -0.78, "Se2": -0.82, "Se3": -0.83}, "mean_basin_volumes_Å3": {"Fe": 12.4, "V": 10.7, "Se": 28.6}}, "ground_state": {"method": "r²SCAN+rVV10", "program": "our DFT code", "energy_above_hull_meV_per_atom": 41, "magnetic_order": "antiferromagnetic"}, "notes_on_the_results": {"notes": ["The remaining notes are on the crystal's structure and ground state.", "Against the structure on which the magnetic orders were first compared, the lowest one's relaxation strains the crystal by up to 2.4% and shifts atoms by up to 0.13 Å."]}, "run_times": {"this_property": ["Our DFT code, r²SCAN+rVV10 single point with Bader charges (24 atoms, 80 k-points, spin-polarised): 76 s on 16 vCPUs (AMD EPYC)."]}}